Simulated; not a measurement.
{"series": "On HfF₄(100), Al(CH₃)₂L hands one L to one Hf atom, and leaves with one of the surface's halogen atoms", "what_changes": "the ligand L", "about": "These values are gathered from the members' own records, and the series may have further members that aren't given here. A pair of members is compared in the methods that have both. The methods disagree on it if two put it in opposite orders, each by more than any stated margin, and it's otherwise too close to tell if one is within that margin. Signs are counted likewise. A percentage is null where the mean size is within the margin. Agreement between methods doesn't show that they're right.", "quantities": [{"quantity": "the barrier from the lowest earlier minimum on the surface to the saddle, in eV", "methods_and_checks": ["A model of a step in thermal atomic layer etching. Materials and reagents are varied systematically, so this pair needn't be a known or workable etch. A star marks what is bound to the surface. Each gas is the one written molecule, though some would condense or form dimers, as those of Al and Ga do strongly. Plane-wave PAW DFT on slabs in the DFT code, with no zero-point terms. A learned potential proposed the structures, r²SCAN+rVV10 converged them, and any other method is a single point on those. This sort missed our check against the temperatures at which chlorosilanes begin to exchange Cl for F on fluoride powders, which tests only an order. Over 14 cases, the path's highest point over the free reagent in r²SCAN+rVV10 put 16 of 22 like pairs (73%) in the measured order, where the mark was 75% and chance gives 50%. No other reagent or sort of surface was tested. Si(CH₃)₄, which doesn't react, lay above SiCl₄ on 5 of the 5 fluorides that have both values, where the mark was 5 of 6. No single step's measured barrier was found. RPBE has no dispersion term, so can put a state that dispersion binds, as it does a large adsorbed molecule, far too high. The methods' agreement is therefore also counted without it. A search with twice the effort and another seed led DFT to a highest saddle or a product over 0.1 eV lower in 8 of 28 repeated cases (by up to 1.19 eV), and to another sort of outcome in 3. On bare oxides alone, it found a lower one in 4 of 7. "], "members": [{"member": "CH₃", "note": "F* + Al(CH₃)₃ → CH₃* + AlF(CH₃)₂. Al goes to a terminal F of the same Hf atom. The Al–F bond is already made at the path's start, and its forming may have a barrier. In r²SCAN+rVV10 this path's own products lie 1.5 eV above the saddle.", "r²SCAN+rVV10": 0.18, "HSE06-D3(BJ)": 0.18, "rev-vdW-DF2": 0.16, "RPBE": 0.21, "ωB97M-V": 0.11}, {"member": "Cl", "note": "F* + AlCl(CH₃)₂ → Cl* + AlF(CH₃)₂. Al goes to a terminal F of the same Hf atom. The Al–F bond is already made at the path's start, and its forming may have a barrier. In r²SCAN+rVV10 this path's own products lie 1.6 eV above the saddle.", "r²SCAN+rVV10": 0.29, "HSE06-D3(BJ)": 0.29, "rev-vdW-DF2": 0.22, "RPBE": 0.16, "ωB97M-V": 0.23}, {"member": "H", "note": "F* + AlH(CH₃)₂ → H* + AlF(CH₃)₂. Al goes to a terminal F of the same Hf atom. The Al–F bond is already made at the path's start, and its forming may have a barrier. In r²SCAN+rVV10 this path's own products lie 1.8 eV above the saddle.", "r²SCAN+rVV10": 0.6, "HSE06-D3(BJ)": 0.61, "rev-vdW-DF2": 0.54, "RPBE": 0.51, "ωB97M-V": 0.45}], "agreement": {"margin": 0.03, "all methods but RPBE": {"on_each_member's_sign": {"agree": 3, "disagree": 0}, "on_each_pair's_order": {"agree": 3, "disagree": 0}}, "all methods": {"on_each_member's_sign": {"agree": 3, "disagree": 0}, "on_each_pair's_order": {"agree": 2, "disagree": 1}}, "HSE06-D3(BJ) against r²SCAN+rVV10": {"on_each_member's_sign": {"agree": 3, "disagree": 0}, "on_each_pair's_order": {"agree": 3, "disagree": 0}, "mean_difference": 0.00333, "mean_absolute_difference_as_percent_of_the_mean_size": 0.9, "mean_absolute_difference_in_changes_between_members_as_percent_of_their_mean_size": 2.4}, "rev-vdW-DF2 against r²SCAN+rVV10": {"on_each_member's_sign": {"agree": 3, "disagree": 0}, "on_each_pair's_order": {"agree": 3, "disagree": 0}, "mean_difference": -0.05, "mean_absolute_difference_as_percent_of_the_mean_size": 14.0, "mean_absolute_difference_in_changes_between_members_as_percent_of_their_mean_size": 11.9}, "ωB97M-V against r²SCAN+rVV10": {"on_each_member's_sign": {"agree": 3, "disagree": 0}, "on_each_pair's_order": {"agree": 3, "disagree": 0}, "mean_difference": -0.0933, "mean_absolute_difference_as_percent_of_the_mean_size": 26.2, "mean_absolute_difference_in_changes_between_members_as_percent_of_their_mean_size": 21.4}, "RPBE against r²SCAN+rVV10": {"on_each_member's_sign": {"agree": 3, "disagree": 0}, "on_each_pair's_order": {"agree": 2, "disagree": 1}, "mean_difference": -0.0633, "mean_absolute_difference_as_percent_of_the_mean_size": 23.4, "mean_absolute_difference_in_changes_between_members_as_percent_of_their_mean_size": 38.1}}}, {"quantity": "the largest rise on the whole way from the reactants to the products, any desorption included, in eV", "methods_and_checks": ["A model of a step in thermal atomic layer etching. Materials and reagents are varied systematically, so this pair needn't be a known or workable etch. A star marks what is bound to the surface. Each gas is the one written molecule, though some would condense or form dimers, as those of Al and Ga do strongly. Plane-wave PAW DFT on slabs in the DFT code, with no zero-point terms. A learned potential proposed the structures, r²SCAN+rVV10 converged them, and any other method is a single point on those. This sort missed our check against the temperatures at which chlorosilanes begin to exchange Cl for F on fluoride powders, which tests only an order. Over 14 cases, the path's highest point over the free reagent in r²SCAN+rVV10 put 16 of 22 like pairs (73%) in the measured order, where the mark was 75% and chance gives 50%. No other reagent or sort of surface was tested. Si(CH₃)₄, which doesn't react, lay above SiCl₄ on 5 of the 5 fluorides that have both values, where the mark was 5 of 6. No single step's measured barrier was found. RPBE has no dispersion term, so can put a state that dispersion binds, as it does a large adsorbed molecule, far too high. The methods' agreement is therefore also counted without it. A search with twice the effort and another seed led DFT to a highest saddle or a product over 0.1 eV lower in 8 of 28 repeated cases (by up to 1.19 eV), and to another sort of outcome in 3. On bare oxides alone, it found a lower one in 4 of 7. "], "members": [{"member": "CH₃", "note": "F* + Al(CH₃)₃ → CH₃* + AlF(CH₃)₂. Al goes to a terminal F of the same Hf atom. The Al–F bond is already made at the path's start, and its forming may have a barrier. In r²SCAN+rVV10 this path's own products lie 1.5 eV above the saddle. In r²SCAN+rVV10 it is the leaving molecule's desorption (with any later settling of the surface), after the exchange, from the most strongly bound state that was found, into which no path was calculated. Along the path alone it's 1.96 eV.", "r²SCAN+rVV10": 2.2, "HSE06-D3(BJ)": 2.05, "rev-vdW-DF2": 1.77, "RPBE": 0.76, "ωB97M-V": 2.14}, {"member": "Cl", "note": "F* + AlCl(CH₃)₂ → Cl* + AlF(CH₃)₂. Al goes to a terminal F of the same Hf atom. The Al–F bond is already made at the path's start, and its forming may have a barrier. In r²SCAN+rVV10 this path's own products lie 1.6 eV above the saddle. In r²SCAN+rVV10 it is the leaving molecule's desorption (with any later settling of the surface), after the exchange, from the most strongly bound state that a separate search found, into which no path was calculated. Along the path alone it's 1.87 eV.", "r²SCAN+rVV10": 2.06, "HSE06-D3(BJ)": 1.91, "rev-vdW-DF2": 1.6, "RPBE": 0.48, "ωB97M-V": 2.02}, {"member": "H", "note": "F* + AlH(CH₃)₂ → H* + AlF(CH₃)₂. Al goes to a terminal F of the same Hf atom. The Al–F bond is already made at the path's start, and its forming may have a barrier. In r²SCAN+rVV10 this path's own products lie 1.8 eV above the saddle. It runs up to products 0.1 eV above their lowest form.", "r²SCAN+rVV10": 2.38, "HSE06-D3(BJ)": 2.26, "rev-vdW-DF2": 2.03, "RPBE": 1.14, "ωB97M-V": 2.21}], "agreement": {"margin": 0.03, "all methods but RPBE": {"on_each_member's_sign": {"agree": 3, "disagree": 0}, "on_each_pair's_order": {"agree": 3, "disagree": 0}}, "all methods": {"on_each_member's_sign": {"agree": 3, "disagree": 0}, "on_each_pair's_order": {"agree": 3, "disagree": 0}}, "HSE06-D3(BJ) against r²SCAN+rVV10": {"on_each_member's_sign": {"agree": 3, "disagree": 0}, "on_each_pair's_order": {"agree": 3, "disagree": 0}, "mean_difference": -0.14, "mean_absolute_difference_as_percent_of_the_mean_size": 6.3, "mean_absolute_difference_in_changes_between_members_as_percent_of_their_mean_size": 9.4}, "rev-vdW-DF2 against r²SCAN+rVV10": {"on_each_member's_sign": {"agree": 3, "disagree": 0}, "on_each_pair's_order": {"agree": 3, "disagree": 0}, "mean_difference": -0.413, "mean_absolute_difference_as_percent_of_the_mean_size": 18.7, "mean_absolute_difference_in_changes_between_members_as_percent_of_their_mean_size": 34.4}, "ωB97M-V against r²SCAN+rVV10": {"on_each_member's_sign": {"agree": 3, "disagree": 0}, "on_each_pair's_order": {"agree": 3, "disagree": 0}, "mean_difference": -0.09, "mean_absolute_difference_as_percent_of_the_mean_size": 4.1, "mean_absolute_difference_in_changes_between_members_as_percent_of_their_mean_size": 40.6}, "RPBE against r²SCAN+rVV10": {"on_each_member's_sign": {"agree": 3, "disagree": 0}, "on_each_pair's_order": {"agree": 3, "disagree": 0}, "mean_difference": -1.42, "mean_absolute_difference_as_percent_of_the_mean_size": 64.2, "mean_absolute_difference_in_changes_between_members_as_percent_of_their_mean_size": 106.3}}}, {"quantity": "the saddle's energy from the gas, in eV", "methods_and_checks": ["A model of a step in thermal atomic layer etching. Materials and reagents are varied systematically, so this pair needn't be a known or workable etch. A star marks what is bound to the surface. Each gas is the one written molecule, though some would condense or form dimers, as those of Al and Ga do strongly. Plane-wave PAW DFT on slabs in the DFT code, with no zero-point terms. A learned potential proposed the structures, r²SCAN+rVV10 converged them, and any other method is a single point on those. This sort missed our check against the temperatures at which chlorosilanes begin to exchange Cl for F on fluoride powders, which tests only an order. Over 14 cases, the path's highest point over the free reagent in r²SCAN+rVV10 put 16 of 22 like pairs (73%) in the measured order, where the mark was 75% and chance gives 50%. No other reagent or sort of surface was tested. Si(CH₃)₄, which doesn't react, lay above SiCl₄ on 5 of the 5 fluorides that have both values, where the mark was 5 of 6. No single step's measured barrier was found. RPBE has no dispersion term, so can put a state that dispersion binds, as it does a large adsorbed molecule, far too high. The methods' agreement is therefore also counted without it. A search with twice the effort and another seed led DFT to a highest saddle or a product over 0.1 eV lower in 8 of 28 repeated cases (by up to 1.19 eV), and to another sort of outcome in 3. On bare oxides alone, it found a lower one in 4 of 7. "], "members": [{"member": "CH₃", "note": "F* + Al(CH₃)₃ → CH₃* + AlF(CH₃)₂. Al goes to a terminal F of the same Hf atom. The Al–F bond is already made at the path's start, and its forming may have a barrier. In r²SCAN+rVV10 this path's own products lie 1.5 eV above the saddle.", "r²SCAN+rVV10": -1.33, "HSE06-D3(BJ)": -1.23, "rev-vdW-DF2": -1.0, "RPBE": 0.05, "ωB97M-V": -1.35}, {"member": "Cl", "note": "F* + AlCl(CH₃)₂ → Cl* + AlF(CH₃)₂. Al goes to a terminal F of the same Hf atom. The Al–F bond is already made at the path's start, and its forming may have a barrier. In r²SCAN+rVV10 this path's own products lie 1.6 eV above the saddle.", "r²SCAN+rVV10": -1.56, "HSE06-D3(BJ)": -1.45, "rev-vdW-DF2": -1.23, "RPBE": -0.14, "ωB97M-V": -1.59}, {"member": "H", "note": "F* + AlH(CH₃)₂ → H* + AlF(CH₃)₂. Al goes to a terminal F of the same Hf atom. The Al–F bond is already made at the path's start, and its forming may have a barrier. In r²SCAN+rVV10 this path's own products lie 1.8 eV above the saddle.", "r²SCAN+rVV10": -1.33, "HSE06-D3(BJ)": -1.24, "rev-vdW-DF2": -1.03, "RPBE": -0.16, "ωB97M-V": -1.37}], "agreement": {"margin": 0.03, "all methods but RPBE": {"on_each_member's_sign": {"agree": 3, "disagree": 0}, "on_each_pair's_order": {"agree": 2, "disagree": 0, "too_close_to_tell": 1}}, "all methods": {"on_each_member's_sign": {"agree": 2, "disagree": 1}, "on_each_pair's_order": {"agree": 1, "disagree": 0, "too_close_to_tell": 2}}, "HSE06-D3(BJ) against r²SCAN+rVV10": {"on_each_member's_sign": {"agree": 3, "disagree": 0}, "on_each_pair's_order": {"agree": 2, "disagree": 0, "too_close_to_tell": 1}, "mean_difference": 0.1, "mean_absolute_difference_as_percent_of_the_mean_size": 7.1, "mean_absolute_difference_in_changes_between_members_as_percent_of_their_mean_size": 8.7}, "rev-vdW-DF2 against r²SCAN+rVV10": {"on_each_member's_sign": {"agree": 3, "disagree": 0}, "on_each_pair's_order": {"agree": 2, "disagree": 0, "too_close_to_tell": 1}, "mean_difference": 0.32, "mean_absolute_difference_as_percent_of_the_mean_size": 22.7, "mean_absolute_difference_in_changes_between_members_as_percent_of_their_mean_size": 13.0}, "ωB97M-V against r²SCAN+rVV10": {"on_each_member's_sign": {"agree": 3, "disagree": 0}, "on_each_pair's_order": {"agree": 2, "disagree": 0, "too_close_to_tell": 1}, "mean_difference": -0.03, "mean_absolute_difference_as_percent_of_the_mean_size": 2.1, "mean_absolute_difference_in_changes_between_members_as_percent_of_their_mean_size": 8.7}, "RPBE against r²SCAN+rVV10": {"on_each_member's_sign": {"agree": 2, "disagree": 1}, "on_each_pair's_order": {"agree": 1, "disagree": 0, "too_close_to_tell": 2}, "mean_difference": 1.32, "mean_absolute_difference_as_percent_of_the_mean_size": 94.1, "mean_absolute_difference_in_changes_between_members_as_percent_of_their_mean_size": 108.7}}}, {"quantity": "the adsorption energy, in eV", "methods_and_checks": ["A model of a step in thermal atomic layer etching. Materials and reagents are varied systematically, so this pair needn't be a known or workable etch. A star marks what is bound to the surface. Each gas is the one written molecule, though some would condense or form dimers, as those of Al and Ga do strongly. Plane-wave PAW DFT on slabs in the DFT code, with no zero-point terms. A learned potential proposed the structures, r²SCAN+rVV10 converged them, and any other method is a single point on those. This sort missed our check against the temperatures at which chlorosilanes begin to exchange Cl for F on fluoride powders, which tests only an order. Over 14 cases, the path's highest point over the free reagent in r²SCAN+rVV10 put 16 of 22 like pairs (73%) in the measured order, where the mark was 75% and chance gives 50%. No other reagent or sort of surface was tested. Si(CH₃)₄, which doesn't react, lay above SiCl₄ on 5 of the 5 fluorides that have both values, where the mark was 5 of 6. No single step's measured barrier was found. RPBE has no dispersion term, so can put a state that dispersion binds, as it does a large adsorbed molecule, far too high. The methods' agreement is therefore also counted without it. A search with twice the effort and another seed led DFT to a highest saddle or a product over 0.1 eV lower in 8 of 28 repeated cases (by up to 1.19 eV), and to another sort of outcome in 3. On bare oxides alone, it found a lower one in 4 of 7. "], "members": [{"member": "CH₃", "note": "F* + Al(CH₃)₃ → CH₃* + AlF(CH₃)₂. The gas is bound as an adduct, by its Al to the surface's F.", "r²SCAN+rVV10": -1.51, "HSE06-D3(BJ)": -1.41, "rev-vdW-DF2": -1.15, "RPBE": -0.16, "ωB97M-V": -1.46}, {"member": "Cl", "note": "F* + AlCl(CH₃)₂ → Cl* + AlF(CH₃)₂. The gas is bound as an adduct, by its Al to the surface's F.", "r²SCAN+rVV10": -1.85, "HSE06-D3(BJ)": -1.74, "rev-vdW-DF2": -1.45, "RPBE": -0.3, "ωB97M-V": -1.82}, {"member": "H", "note": "F* + AlH(CH₃)₂ → H* + AlF(CH₃)₂. The gas is bound as an adduct, by its Al to the surface's F.", "r²SCAN+rVV10": -1.92, "HSE06-D3(BJ)": -1.85, "rev-vdW-DF2": -1.57, "RPBE": -0.67, "ωB97M-V": -1.83}], "agreement": {"margin": 0.03, "all methods but RPBE": {"on_each_member's_sign": {"agree": 3, "disagree": 0}, "on_each_pair's_order": {"agree": 2, "disagree": 0, "too_close_to_tell": 1}}, "all methods": {"on_each_member's_sign": {"agree": 3, "disagree": 0}, "on_each_pair's_order": {"agree": 2, "disagree": 0, "too_close_to_tell": 1}}, "HSE06-D3(BJ) against r²SCAN+rVV10": {"on_each_member's_sign": {"agree": 3, "disagree": 0}, "on_each_pair's_order": {"agree": 3, "disagree": 0}, "mean_difference": 0.0933, "mean_absolute_difference_as_percent_of_the_mean_size": 5.3, "mean_absolute_difference_in_changes_between_members_as_percent_of_their_mean_size": 9.8}, "rev-vdW-DF2 against r²SCAN+rVV10": {"on_each_member's_sign": {"agree": 3, "disagree": 0}, "on_each_pair's_order": {"agree": 3, "disagree": 0}, "mean_difference": 0.37, "mean_absolute_difference_as_percent_of_the_mean_size": 21.0, "mean_absolute_difference_in_changes_between_members_as_percent_of_their_mean_size": 12.2}, "ωB97M-V against r²SCAN+rVV10": {"on_each_member's_sign": {"agree": 3, "disagree": 0}, "on_each_pair's_order": {"agree": 2, "disagree": 0, "too_close_to_tell": 1}, "mean_difference": 0.0567, "mean_absolute_difference_as_percent_of_the_mean_size": 3.2, "mean_absolute_difference_in_changes_between_members_as_percent_of_their_mean_size": 14.6}, "RPBE against r²SCAN+rVV10": {"on_each_member's_sign": {"agree": 3, "disagree": 0}, "on_each_pair's_order": {"agree": 3, "disagree": 0}, "mean_difference": 1.38, "mean_absolute_difference_as_percent_of_the_mean_size": 78.6, "mean_absolute_difference_in_changes_between_members_as_percent_of_their_mean_size": 73.2}}}, {"quantity": "the reaction energy, in eV", "methods_and_checks": ["A model of a step in thermal atomic layer etching. Materials and reagents are varied systematically, so this pair needn't be a known or workable etch. A star marks what is bound to the surface. Each gas is the one written molecule, though some would condense or form dimers, as those of Al and Ga do strongly. Plane-wave PAW DFT on slabs in the DFT code, with no zero-point terms. A learned potential proposed the structures, r²SCAN+rVV10 converged them, and any other method is a single point on those. This sort missed our check against the temperatures at which chlorosilanes begin to exchange Cl for F on fluoride powders, which tests only an order. Over 14 cases, the path's highest point over the free reagent in r²SCAN+rVV10 put 16 of 22 like pairs (73%) in the measured order, where the mark was 75% and chance gives 50%. No other reagent or sort of surface was tested. Si(CH₃)₄, which doesn't react, lay above SiCl₄ on 5 of the 5 fluorides that have both values, where the mark was 5 of 6. No single step's measured barrier was found. RPBE has no dispersion term, so can put a state that dispersion binds, as it does a large adsorbed molecule, far too high. The methods' agreement is therefore also counted without it. A search with twice the effort and another seed led DFT to a highest saddle or a product over 0.1 eV lower in 8 of 28 repeated cases (by up to 1.19 eV), and to another sort of outcome in 3. On bare oxides alone, it found a lower one in 4 of 7. "], "members": [{"member": "CH₃", "note": "F* + Al(CH₃)₃ → CH₃* + AlF(CH₃)₂.", "r²SCAN+rVV10": 0.18, "HSE06-D3(BJ)": 0.15, "rev-vdW-DF2": 0.2, "RPBE": 0.33, "ωB97M-V": 0.14}, {"member": "Cl", "note": "F* + AlCl(CH₃)₂ → Cl* + AlF(CH₃)₂.", "r²SCAN+rVV10": 0.02, "HSE06-D3(BJ)": 0.0, "rev-vdW-DF2": 0.01, "RPBE": 0.15, "ωB97M-V": 0.01}, {"member": "H", "note": "F* + AlH(CH₃)₂ → H* + AlF(CH₃)₂. The surface after is in the lowest form that was found with the ligand on that atom, and not the path's own.", "r²SCAN+rVV10": 0.33, "rev-vdW-DF2": 0.3, "HSE06-D3(BJ)": 0.26, "ωB97M-V": 0.27}]}]}